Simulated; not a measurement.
{"formula": "AgF", "space_group": "Fm-3m", "property": "the optical frequencies, with the atoms that move in each", "method": {"name": "lattice dynamics at Γ, starting from the crystal as relaxed in MS2", "program": "VASP 6.6.1", "run_in": "MS2", "as_run": ["VASP calculated the vibrations at Γ from displacements in MS2, for the relaxed crystal."], "in_general": "The harmonic frequencies at the zone centre of the primitive cell are calculated in the ground state's own method and magnetic order, for a metal or an insulator. They leave out the longitudinal shift, anharmonicity and the rest of the zone, so they can't show that a crystal is stable. Against 15 or more crystals' measurements, r²SCAN's and HSE06's highest frequency was typically 2 or 3% off, more if soft. Our DFT code gives the force constants, or VASP the forces on displaced atoms, from which our own scripts take them. The scripts impose the crystal's symmetry and the acoustic sum rule, and find the modes."}, "notes": ["VASP calculated the vibrations at Γ from displacements in MS2, for the relaxed crystal."], "structure": {"cell": {"a": 4.917}, "sites": [["Ag", "4a", 0, 0, 0], ["F", "4b", 0.5, 0.5, 0.5]], "relaxed_in": "MS2", "starting_structure": "a measured one from the Crystallography Open Database"}, "values": {"lowest_optical_vibration_at_Γ_in_cm⁻¹": 187, "highest_vibration_at_Γ_without_the_longitudinal_shift_in_cm⁻¹": 187}, "notes_on_the_results": {"notes": ["Optical vibrations at Γ in cm⁻¹: 187 (×3). Its kinetic energy is 85% F and 15% Ag.", "Each element's frequency in cm⁻¹, if one of its atoms moved in every primitive cell, all in step, with the other atoms held, as a root mean square over sites and directions: Ag 73 and F 173. That leaves out the forces between an atom and its own copies, the nearest 3.5 Å away, so an atom that moved alone could be far faster. The root mean square of all the frequencies at Γ, with the three acoustic ones as zero, is 133 cm⁻¹."]}, "run_times": {"this_calculation": ["VASP, MS2 forces in one displaced cell for Γ phonons, 2 runs (2 atoms, 19×19×19 k-mesh): 63 s each on 16 vCPUs (AMD EPYC)."]}}